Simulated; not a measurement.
{"formula": "NiPS3", "space_group": "C2/m", "property": "relaxed structure and ground state", "method": {"name": "r²SCAN", "program": "dft", "in_general": "The crystal is relaxed with density functional theory in a plane-wave PAW code, using r²SCAN, a meta-GGA functional, with spin. DFT starts from a learned potential's guess (PET-MAD or PET-OMat) where that lies near the starting structure, and from the starting structure too where the guess goes far. A few collinear magnetic orders are tried wherever a moment survives, and the relaxation keeps the starting symmetry unless such an order lowers it. All this is at 0 K, for perfectly ordered crystals, without zero-point energy, spin–orbit coupling, a Hubbard U or long-range dispersion forces."}, "structure": {"cell": {"a": 5.83, "b": 10.098, "c": 6.906, "beta": 106.72}, "sites": [["Ni", "4g", 0, 0.167, 0], ["P", "4i", 0.4437, 0, 0.8365], ["S", "4i", 0.2382, 0, 0.2311], ["S", "8j", 0.2494, 0.3295, 0.2311]], "relaxed_in": "r²SCAN", "starting_structure": "a calculated one from the Materials Project", "before_relaxation": {"space_group": "C2/m", "cell": {"a": 5.82, "b": 10.084, "c": 6.896, "beta": 106.22}, "sites": [["Ni", "4g", 0, 0.1669, 0], ["P", "4i", 0.4448, 0, 0.8351], ["S", "4i", 0.2305, 0, 0.2293], ["S", "8j", 0.2492, 0.3271, 0.2292]]}}, "values": {"volume_Å3_per_atom": 19.47, "density_g_per_cm3": 3.17, "formation_energy_eV_per_atom": -0.42, "cohesive_energy_eV_per_atom": 3.8, "band_gap_eV": 1.61, "least_direct_gap_eV": 1.74, "magnetic_order": "antiferromagnetic", "net_spin_moment_μB_per_formula_unit": 0.0, "largest_atomic_spin_moment_μB": 1.4}, "notes_on_the_results": {"notes": ["Relaxed NiPS₃: space group C2/m, 10 atoms in the primitive cell, 19.47 Å³ per atom, 3.17 g/cm³", "Neighbours: Ni has 6 S (4 at 2.45 and 2 at 2.46 Å) [NiS₆ octahedron, angles 85 to 96°]. P has 3 S at 2.04 Å and 1 P at 2.16 Å. S1 has 1 P at 2.04 Å and 2 Ni at 2.46 Å. S2 has 1 P at 2.04 Å and 2 Ni at 2.45 Å. The shortest Ni–Ni distance is 3.36 Å.", "The strongest bonds, judged by their lengths, form layers, and the shortest contact between those is P–S at 4.00 Å.", "Formation energy: −0.420 eV per atom, from ferromagnetic fcc Ni (space group Fm-3m), black P (space group Cmce; measured enthalpies usually start from red P or else from white P, which lies higher) and orthorhombic S₈ (space group Fddd).", "Magnetism: antiferromagnetic, with no net moment. Spins are opposed in 1/3 of the Ni–Ni pairs at 3.37 Å. The spins form (110) layers 1.6 to 3.3 Å apart, two up and two down. The moments within atomic spheres, whose radii are about 0.4 of each atom's shortest bond and so grow with it, are Ni ±1.40; S1 ±0.07; S2 ±0.07 and 0.00 μB.", "This is the lowest state found from 13 collinear starts. On the structure relaxed from parallel spins, rougher runs with fewer k-points give the states these energies in meV per Ni, by the share of Ni–Ni pairs that are opposed: this order (1/3 at 3.37 Å and 1/4 at 6.90 Å), −60; 1/3 at 3.37 Å and 3/4 at 6.90 Å, −60; 1/3 at 3.37 Å and none at 6.90 Å, −54; 1/3 at 3.37 Å and all at 6.90 Å, −53; all at 3.37 Å and half at 6.90 Å, −46; parallel, 0. With each relaxed and with the full k-points, this state lies 54 meV per Ni below parallel spins. The list leaves out further states, from −2.6 up.", "Band gap (r²SCAN): 1.61 eV, indirect. The least direct gap is 1.74 eV. That is in the zone of the magnetic cell, which is twice as large as the crystal's primitive cell and folds its bands."]}, "run_times": {"this_calculation": ["r²SCAN single point, 18 runs: from 5 s (10 atoms, 32 k-points, light settings) to 37 s (20 atoms, 18 k-points, spin-polarised, light settings) on 4 vCPUs, summing to 4.3 min.", "r²SCAN relaxation, 4 runs (spin-polarised): from 12 s (20 atoms, 24 k-points, 7 steps) to 27 s (10 atoms, 48 k-points, 8 steps) on 16 vCPUs, summing to 76 s.", "r²SCAN single point with band energies, 3 runs (20 atoms, 120 k-points, spin-polarised): from 20 s (bands at 45 k-points) to 27 s (bands at 99 k-points) on 16 vCPUs (AMD EPYC), summing to 73 s.", "Together these used 57 vCPU-minutes."]}}